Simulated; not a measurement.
{"formula": "AgSn2Sb3", "space_group": "Cc", "property": "Mössbauer parameters", "of": {"nucleus": "121Sb"}, "method": {"name": "r²SCAN+rVV10", "program": "dft", "known_error": "In our tests its isomer shifts missed 16 measured ones by 0.5 mm/s on average, and its quadrupole couplings missed 83 measured ones of various elements, three of them Sb's, by 10% in the median."}, "notes": ["The parameters are for atoms at rest. Velocities are for the γ ray of 37.13 keV. The coupling is eQVzz, for the ground level's tabulated quadrupole moment Q of −543 mb (Stone, IAEA, INDC(NDS)-0833, 2021). A site's number counts its element's sites in the structure's order.", "The isomer shift is against InSb, from the density at the nucleus by a straight line that is fitted to the measured shifts of 16 sites. In our tests that line put InSb itself at +0.47 mm/s, and not at zero. How well it ranks similar crystals hasn't been tested.", "Spin–orbit coupling is left out, which can move the gradients at and beside Sn and Sb. In our tests it moved some heavy elements' by next to nothing, and Bi's in Bi₂Se₃ by over half."], "structure": {"cell": {"a": 7.872, "b": 13.724, "c": 7.896, "beta": 109.16}, "sites": [["Ag", "4a", 0, 0.0844, 0], ["Sn", "4a", 0.0063, 0.2501, 0.5143], ["Sn", "4a", 0.0258, 0.4186, 0.0154], ["Sb", "4a", 0.3671, 0.0812, 0.1329], ["Sb", "4a", 0.3913, 0.2535, 0.6302], ["Sb", "4a", 0.4017, 0.423, 0.1416]], "relaxed_in": "r²SCAN+rVV10", "starting_structure": "a calculated one from the Alexandria database"}, "values": {"sites": {"Sb1": {"isomer_shift_mm_per_s": -0.91, "quadrupole_coupling_mm_per_s": 8.36, "Vzz_1e21_V_per_m2": -19.1, "asymmetry": 0.03, "Vzz_axis": "towards a neighbouring Ag"}, "Sb2": {"isomer_shift_mm_per_s": -0.73, "quadrupole_coupling_mm_per_s": 9.22, "Vzz_1e21_V_per_m2": -21.0, "asymmetry": 0.04, "Vzz_axis": "towards a neighbouring Ag"}, "Sb3": {"isomer_shift_mm_per_s": -0.52, "quadrupole_coupling_mm_per_s": 13.91, "Vzz_1e21_V_per_m2": -31.7, "asymmetry": 0.47, "Vzz_axis": "at 30° to its shortest bond (to Ag)"}}, "mean_isomer_shift_mm_per_s": -0.72}, "ground_state": {"method": "r²SCAN+rVV10", "program": "dft", "energy_above_hull_meV_per_atom": 73, "magnetic_order": "none"}, "notes_on_the_results": {"notes": ["By Löwdin's projections, Sb1's valence shell holds 1.66 s and 3.44 p electrons, of which the p orbital along the axis of Vzz holds 1.34 electrons, and the two across it 1.05 each on average; Sb2's valence shell holds 1.65 s and 3.46 p electrons, of which the p orbital along the axis of Vzz holds 1.36 electrons, and the two across it 1.05 each on average; Sb3's valence shell holds 1.69 s and 3.63 p electrons, of which the p orbital along the axis of Vzz holds 1.50 electrons, and the two across it 1.06 each on average. These counts move charge from anions to cations, so they compare only between sites with like neighbours, and to about 0.03 electron. In our tests such counts followed large changes of a gradient, but not always those of about 10%. In a few test crystals an s electron was worth about −19 mm/s of shift, and a p electron +1."]}, "run_times": {"this_property": ["r²SCAN+rVV10 single point with electric field gradients, 2 runs (12 atoms): 37 s (240 k-points) and 51 s (8×8×8 k-mesh) on 16 vCPUs (AMD EPYC).", "r²SCAN+rVV10 single point (12 atoms, 240 k-points): 55 s on 16 vCPUs (AMD EPYC).", "Together these used 38 vCPU-minutes."]}}